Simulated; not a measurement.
{"property": "adsorption energy", "adsorbate": "GaCl3", "adsorbate_name": "gallium trichloride", "adsorbate_formula": "Cl3Ga", "surface": "a free monolayer of MoS₂", "series": ["Adsorption of compounds of Ga on a free monolayer of MoS₂, changing the ligands", "Adsorption of the compounds MCl3 on a free monolayer of MoS₂, changing the central atom M"], "definition": "The energy of the slab with one adsorbate, less those of the relaxed clean slab and the free adsorbate, so that a negative one means binding. It has no zero-point, thermal or spin–orbit term.", "method": "Plane-wave PAW DFT, with a dipole correction and Gaussian smearing of 0.01 eV, extrapolated to none. r²SCAN+rVV10 relaxed the slabs at a cutoff of 570 eV with a shifted 2×2 mesh. rev-vdW-DF2, RPBE-D3, HSE06-D3 and ωB97M-V are self-consistent single points on those structures, at 510 eV (570 for ωB97M-V). D3 is the dftd3 library's, with zero damping for RPBE and Becke–Johnson damping for HSE06. The free adsorbate is in a box, at Γ. The DFT code's cutoffs are the middle of a smooth edge, and its single points have its search for lower electronic states. The slab's runs have no spin, and that with the adsorbate was tested for a magnetic state.", "slab": "The sheet has the bulk crystal's lattice, and one atom is held so that it can't drift. Its cell has 32 S and 16 Mo, and one adsorbate on one side, which is 0.72 per nm².", "search": "The learned potential PET-MAD with D3 and another learned potential proposed poses from 208 starts and 48 further moves. DFT took a few steps in 10 trials, and went on to relax 3. The search was for the whole molecule, and didn't look for its reactions, whose products may lie much lower. Starts were put in contact, so a barrier may lie between the gas and a structure here.", "known_errors": "Against 9 measured energies of hydrocarbons, N₂ and CO on graphite or graphene, r²SCAN+rVV10 passed our check. It missed them by 0.01 eV on average (3% of their mean), and changes between like cases by 0.02 eV (7%). The other methods' errors in the energies were 6% in rev-vdW-DF2 and 6% in RPBE-D3. None of those adsorbates had Cl or Ga, so this case counts as unchecked. In 76 adsorptions of molecules on silicon and, less often, its oxide and nitride, mostly weak ones, the mean differences from our values corrected to CCSD(T) were 8% (0.05 eV) for r²SCAN+rVV10, 10% for rev-vdW-DF2, 12% for ωB97M-V, 15% for RPBE-D3 and 17% for HSE06-D3. In 70 random cases, two searches that were at least as thorough as this one differed by over 0.05 eV in five (by up to 1.2 eV, or about 50%), and in a sixth only one of them found a minimum with the molecule whole. So a lower structure is missed in a few per cent or more. In 25 cases, 1.3 to 2 times the area moved the energy by 0.02 eV on average (1%), and 0.19 at most. In 27 cases on nine crystalline faces, a slab half as thick again moved it by 0.01 eV on average (1%) and 0.08 at most, but on rutile TiO₂(110) the thickness moved it by up to 0.3 eV (12%).", "notes": ["The energies count from a single molecule, but its vapour can be largely dimers or larger clusters, from which it would bind less strongly."], "adsorption_energy_eV": {"r²SCAN+rVV10": -0.66, "rev-vdW-DF2": -0.6, "RPBE-D3": -0.69, "HSE06-D3": -0.96, "ωB97M-V": -0.7}, "agreement": "The 5 functionals agree on the sign. They span 0.36 eV, or 55% of r²SCAN+rVV10's value.", "log10_of_the_desorption_rate_per_s": {"about": "Only an estimate, which takes the binding energy for the barrier. Its prefactor of 1e16 per second is assumed, and could be off by two or three powers of ten. Each 0.1 eV of error in the energy is about another, and r²SCAN+rVV10 mostly binds too strongly, so the true rate is probably higher, and may lie outside the range. A reaction may come first.", "150 °C": {"r²SCAN+rVV10": 8, "range_over_the_functionals": [5, 9]}, "300 °C": {"r²SCAN+rVV10": 10, "range_over_the_functionals": [8, 11]}}, "in_r²SCAN+rVV10": {"geometry": {"about": "A bond here is a distance within 0.4 Å of the sum of two covalent radii, or 0.3 Å with H.", "binding": "Its Ga is bonded to 1 S of the surface.", "bonds_to_the_surface": {"adsorbate Ga (which had bonds to 3 Cl) to surface S (which had bonds to 3 Mo)": {"ang": [2.62], "bond_index_ICOBI": [0.38]}}, "height_of_its_lowest_Ga_over_the_outermost_S_ang": 2.64, "its_most_changed_bonds_free_and_adsorbed_ang": {"Ga–Cl": [[2.1, 2.13], [2.1, 2.13], [2.1, 2.13]]}, "angles_free_and_adsorbed_deg": {"at its bonded Ga": [[120.0, 120.0, 120.0], [116.5, 116.6, 116.6]]}, "largest_move_in_the_slab_but_for_H_ang": {"Mo": 0.05}, "shortest_distance_to_its_periodic_images_ang": 9.07}, "parts_of_the_energy_eV": {"straining_the_slab": 0.02, "straining_the_adsorbate": 0.25, "joining_the_two_in_those_shapes": -0.93}, "rVV10's_term_within_the_whole_eV": -0.37, "bader_charges_e": {"net_on_the_adsorbate's_atoms": -0.09, "at_its_closest_bonds_before_and_after": {"adsorbate Ga (which had bonds to 3 Cl)": [1.61, 1.6], "surface S (which had bonds to 3 Mo)": [-0.66, -0.78]}}, "dipole_of_the_free_adsorbate_debye": 0.0, "shift_of_the_vacuum_level_on_adsorption_eV": 0.63, "vibrations": {"about": "Harmonic and unscaled. The slab is fixed but for atoms bonded to the adsorbate (unless 6.5 or more times as heavy as their partner), so some modes are partly the slab's. The zero-point change is with all of it fixed. The adsorbed list has only modes with over 12% of their kinetic energy on the adsorbate, so it may lack the Ga–S stretching against the surface, in which mostly the slab's lighter atom moves. Modes against the surface are rough, and those under 100 cm⁻¹ aren't listed.", "free_per_cm": [464, 464, 378, 138, 125, 125], "adsorbed_per_cm": [428, 428, 374, 354, 139, 126, 126], "change_of_zero_point_energy_on_adsorption_eV": 0.02}, "structure": {"about": "In Å, from the slab's nearest atom, with z along the outward normal.", "cell_ang": [[12.693, 0.0, 0.0], [-6.346, 10.992, 0.0], [0.0, 0.0, 24.0]], "adsorbate": ["Ga 0.00 0.00 2.62", "Cl -1.81 1.05 3.02", "Cl 1.81 1.04 3.02", "Cl 0.00 -2.09 3.02"], "nearest_atoms_of_the_slab": ["S 0.00 0.00 0.00", "S -1.60 -2.76 -0.02", "S -1.59 2.77 -0.02", "S 3.19 -0.01 -0.02", "S 1.60 -2.76 -0.02", "S 1.59 2.77 -0.02", "S -3.19 -0.01 -0.02", "Mo -1.60 0.92 -1.56", "Mo 1.60 0.92 -1.56", "Mo 0.00 -1.85 -1.56"]}}, "orbital_levels_from_the_vacuum_eV": {"about": "A thin slab's edges differ from a thick crystal's, and may be those of either face. An empty level within 1.2 eV of the vacuum is left out.", "r²SCAN+rVV10": {"clean_slab_over_the_whole_zone": {"highest_filled": -6.16, "lowest_empty": -4.4}, "free_adsorbate": {"highest_filled": -8.37, "lowest_empty": -2.71}, "clean_slab_on_the_mesh": {"highest_filled": -6.19, "lowest_empty": -4.34}, "with_the_adsorbate_on_the_mesh": {"highest_filled": -6.79, "lowest_empty": -4.97, "shares_of_those_on_the_adsorbate": [0.02, 0.0]}}, "HSE06": {"clean_slab_over_the_whole_zone": {"highest_filled": -6.38, "lowest_empty": -4.23}, "free_adsorbate": {"highest_filled": -9.06, "lowest_empty": -2.45}, "clean_slab_on_the_mesh": {"highest_filled": -6.44, "lowest_empty": -4.16}, "with_the_adsorbate_on_the_mesh": {"highest_filled": -7.09, "lowest_empty": -4.83, "shares_of_those_on_the_adsorbate": [0.02, 0.0]}}}, "runs_below": "They are those on the slab with its adsorbate, and any that ran out of memory. The references' had like inputs, and are left out with their warnings. The first steps were stopped after six on purpose, which the DFT code can call a failure.", "run_times": ["relaxations with a learned potential, and not DFT (52 atoms): 14 s on one shared H100.", "search for poses with the learned potential PET-MAD-S 1.6.0 and D3 (52 atoms): 365 s on 16 vCPUs (AMD EPYC).", "r²SCAN+rVV10 first steps from several poses in the DFT code, 3 runs (52 atoms): 205 to 504 s each on 8 vCPUs (AMD EPYC, Intel Xeon).", "r²SCAN+rVV10 relaxation (52 atoms): 104 s on 8 vCPUs (AMD EPYC).", "r²SCAN+rVV10 forces at displaced structures, for vibrations, in the DFT code (52 atoms): 3,089 s on 8 vCPUs (Intel Xeon).", "r²SCAN+rVV10 single point, 2 runs (52 atoms): 457 to 529 s each on 8 vCPUs (AMD EPYC).", "rev-vdW-DF2 and RPBE single points (52 atoms): 83 s on 8 vCPUs (AMD EPYC).", "HSE06 single point (52 atoms): 605 s on 8 vCPUs (AMD EPYC).", "run in the DFT code that needed more memory: 1,311 s on 8 vCPUs (AMD EPYC).", "ωB97M-V single point (52 atoms): 1,465 s on 16 vCPUs (AMD EPYC)."]}